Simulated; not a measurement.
{"property": "core-level binding energies and their shifts (XPS)", "surface": "bare Ru(0001)", "species": "SiBr4 (silicon tetrabromide), after a reaction on the surface. It is split into BrSi (bonded to the surface's Ru) and 3 × Br (bonded to the surface's Ru). Within the adsorbate 3 Br–Si bonds opened.", "structure_from": "r²SCAN+rVV10 in our DFT code relaxed it, after a search with a learned potential. That search was for the whole adsorbate and met this product on the way, so other products may lie lower, and the barrier to it wasn't calculated. In that functional it lies at -6.37 eV from the clean slab and the free adsorbate.", "series": ["Core levels of the products of the adsorption of the compounds SiX4 on bare Ru(0001), changing the ligands", "Core levels of the products of the adsorption of the compounds MBr4 on bare Ru(0001), changing the central atom M", "Core levels of the products of the adsorption of SiBr4 on the close-packed faces of bare metals, changing the metal", "Core levels of the products of the adsorption of SiBr4 on the metals, nitrides and oxides that meet in selective deposition, changing the surface", "Core levels of the products of the adsorption of SiBr4 on Ru(0001), changing how the surface is ended"], "slab": "The slab was cut from the bulk crystal, with 4 atomic layers. The lowest 2 are held at the bulk's places. Here its cell has 64 Ru, Si and 4 Br in all, on 1.01 nm², which makes 0.99 of the added species per nm².", "definition": "A binding energy is the energy that takes one electron out of that atom's core shell, with the other electrons relaxed and the nuclei held, as in the main line of an X-ray photoelectron spectrum (XPS). It counts from the Fermi level. For a shift from a gas, the clean face's work function is added. A shift is this line less the other, so that a positive one is a higher binding energy. Its initial-state part is the change in the depth of the shell's Kohn–Sham level without a hole, and its final-state part is the rest, which is negative where the hole is better screened. Satellites, multiplets and vibrations are left out.", "method": "Plane-wave PAW DFT in VASP 6.6.1, in r²SCAN, RPBE and PBEsol, all on that one structure, with a cutoff of 450 eV, real-space projectors, Gaussian smearing of 0.15 eV, a shifted 3×3 mesh, and the Coulomb kernel cut off across the vacuum. The PAW files are Ru, Si_GW and Br_GW. Each energy is the difference of two self-consistent total energies, with and without the hole (ΔSCF). The hole is spherical and has no spin, and the rest of the core is frozen. The runs have no spin. The electron goes to the Fermi level. Our own classical correction, for a charge and its mirror image with the calculated dipole, takes out the repulsion of the hole's periodic images. Charges are Bader's, from critic2, and count the hole's own. They're only a rough guide to a shift, since a hole makes its atom's basin swell, and the border between two atoms of one element moves easily. So a species' gain of Bader electrons overstates what the hole draws from the slab, most of all where its atom is bonded to the surface. A bond here is a distance within about 0.4 Å of the sum of two covalent radii.", "scale": "The calculation gives only differences, so each functional is made to match one measured line of each element, which no shift depends on: Si 2p3/2 at 107.1 eV in SiH4 gas (our estimate from the 107.3 eV that Ozaki et al., 2016 give for Si 2p, which we take for the doublet's centre); Br 3d5/2 at 77.36 eV in HBr gas (as given by Beach, 1985); Ru 3d5/2 at 280 eV from the Fermi level in ruthenium (as given by the X-Ray Data Booklet).", "known_errors": "Our lab check was on faces of metals, clean and with atoms or small molecules. r²SCAN missed 19 measured shifts of the substrate's own top atoms by 0.07 eV on average, or 20% of their mean size (RPBE by 0.06 eV and PBEsol by 0.06 eV), and by 0.1 at most, and had the right sign in 15 of the 15 of 0.2 eV or more. It missed 34 binding energies by 0.20 eV on average, or 0.05% (RPBE by 0.26 eV and PBEsol by 0.27 eV), and by 0.7 at most. In a change of those from one species or surface to another it missed by 0.29 eV, or 23% of the changes' mean size. That met our own marks. It had no case like this one, with such a species on this sort of substrate, so these values' errors may be larger. On the molecules by which we chose the PAW files, r²SCAN's shifts differed on average from those of all-electron PySCF, whose whole core relaxes, by 0.18 eV for Si (7%; 6 molecules; 0.11 eV in the final-state part alone), 0.08 eV for Br (3%; 4 molecules; 0.01 eV in the final-state part alone) and 0.34 eV for Ru (5%; 3 molecules; 0.07 eV in the final-state part alone). In tests on Al, Cu or Ru, a line moved by 0.02 eV on average and 0.07 at most with the holes twice as far apart, at the same coverage (6 holes, in PBEsol); by 0.01 eV on average and 0.02 at most with a finer k-mesh (6 holes, in PBEsol); by 0.04 eV on average and 0.14 at most with a cutoff of 600 eV and exact projectors (6 holes, in r²SCAN). At the top of a tall species the holes' distance moved one by 0.11 eV. No thicker slab of a metal was tested. No shift of a surface species from a free molecule was checked against measurements, and such a one also has the error of the face's vacuum level. The lines are for this coverage, and include the field of the species in the other cells. In three PBEsol tests outside metals, a quarter of the coverage moved a line by 0.14 to 0.37 eV, or 14 to 27% of the species' change to the vacuum level. A line also depends on its structure: bonds 0.02 Å shorter moved one molecule's Hf 4f by 0.22 eV.", "substrate": {"about": "Its own lines are of a hole in a supercell of 96 atoms of the bulk crystal, at the slab's calculated lattice. The scales' crystals have lattices of their own, so even a pure metal's line can differ a little from the one that sets its scale.", "binding_energy_eV": {"Ru 3d5/2": {"r²SCAN": 279.99, "RPBE": 280.0, "PBEsol": 279.99}}, "clean_face's_work_function_eV": {"r²SCAN": 5.05, "RPBE": 4.87, "PBEsol": 5.17}, "work_function_with_the_species_in_r²SCAN_eV": 4.88}, "lines": [{"line": "Si 2p3/2", "atom": "Si1", "which_is": "Si in BrSi, bonded to Br, and to 3 Ru of the surface", "atoms_like_it_with_itself": 1, "bond_lengths_ang": {"Br": [2.22], "surface Ru": [2.34, 2.35, 2.36]}, "height_over_the_clean_face's_outermost_heavy_atom_ang": 1.7, "binding_energy_eV": {"r²SCAN": 99.25, "RPBE": 99.3, "PBEsol": 99.43}, "shifts": [{"from": "free SiBr4's Si bonded to 4 Br", "eV": {"r²SCAN": -5.36, "RPBE": -5.16, "PBEsol": -4.87}, "initial-state_part_in_r²SCAN_eV": -2.3, "final-state_part_in_r²SCAN_eV": -3.06}], "in_r²SCAN": {"bader_charge_without_and_with_the_hole_e": [1.11, 0.14], "species'_gain_of_bader_electrons_with_the_hole": 1.65, "correction_for_the_hole's_images_already_included_eV": 0.0}}, {"line": "Br 3d5/2", "atom": "Br2", "which_is": "Br, bonded to 3 Ru of the surface", "atoms_like_it_with_itself": 3, "bond_lengths_ang": {"surface Ru": [2.58, 2.6, 2.6]}, "height_over_the_clean_face's_outermost_heavy_atom_ang": 2.1, "binding_energy_eV": {"r²SCAN": 69.25, "RPBE": 69.36, "PBEsol": 69.37}, "shifts": [{"from": "free SiBr4's Br bonded to Si", "eV": {"r²SCAN": -2.24, "RPBE": -2.21, "PBEsol": -1.98}, "initial-state_part_in_r²SCAN_eV": 0.76, "final-state_part_in_r²SCAN_eV": -3.0}], "in_r²SCAN": {"bader_charge_without_and_with_the_hole_e": [-0.34, 0.04], "species'_gain_of_bader_electrons_with_the_hole": 0.69, "correction_for_the_hole's_images_already_included_eV": 0.0}}, {"line": "Br 3d5/2", "atom": "Br3", "which_is": "Br in BrSi, bonded to Si", "atoms_like_it_with_itself": 1, "bond_lengths_ang": {"Si": [2.22]}, "height_over_the_clean_face's_outermost_heavy_atom_ang": 3.9, "binding_energy_eV": {"r²SCAN": 69.1, "RPBE": 69.17, "PBEsol": 69.14}, "shifts": [{"from": "free SiBr4's Br bonded to Si", "eV": {"r²SCAN": -2.4, "RPBE": -2.4, "PBEsol": -2.21}, "initial-state_part_in_r²SCAN_eV": -0.09, "final-state_part_in_r²SCAN_eV": -2.31}], "in_r²SCAN": {"bader_charge_without_and_with_the_hole_e": [-0.67, -0.05], "species'_gain_of_bader_electrons_with_the_hole": 0.96, "correction_for_the_hole's_images_already_included_eV": -0.07}}, {"line": "Ru 3d5/2", "atom": "Ru4", "which_is": "surface Ru bonded to 9 Ru, and to Si of the species", "atoms_like_it_with_itself": 3, "bond_lengths_ang": {"Ru": "2.58 to 2.80", "species Si": [2.34]}, "height_over_the_clean_face's_outermost_heavy_atom_ang": 0.0, "binding_energy_eV": {"r²SCAN": 279.61, "RPBE": 279.62, "PBEsol": 279.61}, "shifts": [{"from": "the substrate's own line", "eV": {"r²SCAN": -0.38, "RPBE": -0.38, "PBEsol": -0.38}, "initial-state_part_in_r²SCAN_eV": -0.37, "final-state_part_in_r²SCAN_eV": -0.01}], "in_r²SCAN": {"bader_charge_without_and_with_the_hole_e": [-0.21, -0.49], "range_of_the_like_atoms'_initial-state_shifts_from_this_one_eV": [-0.1, 0.03], "correction_for_the_hole's_images_already_included_eV": 0.0}}, {"line": "Ru 3d5/2", "atom": "Ru5", "which_is": "surface Ru bonded to 9 Ru, and to Br of the species", "atoms_like_it_with_itself": 9, "bond_lengths_ang": {"Ru": "2.57 to 2.74", "species Br": [2.59]}, "height_over_the_clean_face's_outermost_heavy_atom_ang": 0.0, "binding_energy_eV": {"r²SCAN": 279.74, "RPBE": 279.75, "PBEsol": 279.77}, "shifts": [{"from": "the substrate's own line", "eV": {"r²SCAN": -0.26, "RPBE": -0.24, "PBEsol": -0.22}, "initial-state_part_in_r²SCAN_eV": -0.21, "final-state_part_in_r²SCAN_eV": -0.05}], "in_r²SCAN": {"bader_charge_without_and_with_the_hole_e": [0.06, -0.23], "range_of_the_like_atoms'_initial-state_shifts_from_this_one_eV": [-0.1, 0.04], "correction_for_the_hole's_images_already_included_eV": 0.0}}], "agreement_of_the_functionals": {"shifts_whose_sign_they_agree_on": 5, "shifts_whose_sign_they_disagree_on": 0, "their_mean_span": "0.20 eV, or 9% of the shifts' mean size"}, "clean_face's_top_atoms'_binding_energies_in_r²SCAN_eV": ["Ru bonded to 9 Ru, 0.0 Å deep: 279.65", "Ru bonded to 12 Ru, 2.0 Å deep: 280.16"], "structure": {"about": "In Å, with z along the outward normal. The atoms with lines are numbered, and the rest of the species and the slab's nearest atoms follow.", "cell_ang": [[10.788, 0.0, 0.0], [-5.394, 9.343, 0.0], [0.0, 0.0, 21.0]], "atoms": ["Si1 0.00 0.00 0.00", "Br2 -6.77 -2.37 0.35", "Br3 -0.03 -0.05 2.22", "Ru4 1.33 -0.82 -1.74", "Ru5 -2.73 -3.15 -1.73", "Br -4.14 0.76 0.35", "Br -1.42 -3.96 0.35", "Ru -0.04 1.62 -1.70", "Ru -1.41 -0.81 -1.71", "Ru -4.10 -2.37 -3.77", "Ru -5.44 1.52 -1.74", "Ru -1.40 -2.36 -3.80", "Ru 1.30 -2.37 -3.80", "Ru 2.65 -0.01 -3.80", "Ru -2.74 -4.70 -3.79", "Ru -5.46 -3.15 -1.73", "Ru -1.41 -5.47 -1.74", "Ru -0.05 -0.03 -3.78", "Ru -8.14 -3.14 -1.72", "Ru -6.82 -0.82 -1.73", "Ru -4.07 -0.79 -1.75", "Ru -2.76 1.54 -1.74", "Ru -0.06 -3.16 -1.74", "Ru 2.64 1.53 -1.75", "Ru -4.11 -5.51 -1.75"]}, "run_times": ["the ground state of a slab in VASP, in PBEsol and then RPBE and then r²SCAN (69 atoms): 1,947 s on 16 vCPUs (AMD EPYC).", "a core hole of a slab in VASP, in PBEsol and then RPBE and then r²SCAN, 5 runs (69 atoms): 1,678 to 2,030 s each on 16 vCPUs (AMD EPYC, Intel Xeon)."]}